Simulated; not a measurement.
{"formula": "BiF3", "space_group": "P-3c1", "property": "surface energy and band edges", "of": {"face": "(1 0 -1 1)", "termination": "F, with half a plane of F at 0.14 Å, half a plane of F at 0.28 Å and Bi at 0.65 Å beneath it as cut"}, "method": {"name": "r²SCAN on a slab, with HSE06 for the band edges that are marked so", "program": "dft", "known_error": "In our tests on ten faces, ionisation energies were on average 0.4 eV off in HSE06 and 0.8 in r²SCAN, and up to 1.1 and 1.7 too low (MgO), and seven faces' affinities 0.3 and 0.4 eV off on average, and up to 0.9 and 1.2; the surface energy is untested."}, "notes": ["The band edges are the crystal's own, and leave out the face's states in the gap.", "The cut isn't flat, but goes round some atoms.", "The cut breaks 18.1 Bi–F (2.36 to 2.54 Å) bonds per nm², for the two new faces together.", "The slab is bare and stoichiometric. A learned potential (PET-OMat) chose its cut and starting positions, from which r²SCAN relaxed it, with its middle held. A reconstruction may have been missed.", "The remaining notes are on the crystal's structure and ground state.", "Without spin–orbit coupling, the gap in r²SCAN of a compound of Pb, Bi or Po can be far wider than the real one, as it is in PbTe and Bi₂Te₃.", "With spin–orbit coupling a gap in r²SCAN is usually too narrow, so it needn't be nearer the real one than the gap without."], "caution": "Some of these results are doubtful; see the notes after them.", "values": {"surface_energy_J_per_m2": 0.44, "ionisation_energy_eV": 8.55, "electron_affinity_eV": 2.62, "ionisation_energy_hse06_eV": 9.24, "electron_affinity_hse06_eV": 2.39, "gap_at_face_eV": 5.5, "filled_surface_states_above_valence_top_eV": 0.23, "empty_surface_states_below_conduction_bottom_eV": 0.2, "tensile_surface_stress_averaged_over_directions_N_per_m": -0.2, "outer_atoms_move_out_from_slab_middle_A": {"F": -0.17}}, "structure": {"cell": {"a": 7.042, "c": 7.173}, "sites": [["Bi", "6f", 0.3456, 0, 0.25], ["F", "2a", 0, 0, 0.25], ["F", "4d", "1/3", "2/3", 0.1811], ["F", "12g", 0.0644, 0.3749, 0.9203]], "relaxed_in": "r²SCAN", "starting_structure": "a calculated one from the Materials Cloud three-dimensional crystals database, as copied in the data set Massive Atomic Diversity", "slab": {"atoms": 120, "thickness_A": 23.2, "surface_cell": {"a": 7.04, "b": 10.05, "gamma": 69.5}}}, "ground_state": {"method": "r²SCAN", "program": "dft", "energy_above_hull_meV_per_atom": 11, "magnetic_order": "none"}, "notes_on_the_results": {"notes": ["Relaxing forms new Bi–F bonds of 2.29 Å in place of severed ones.", "The surface energy isn't converged with thickness: a thinner slab gives 0.49 J/m².", "Relaxed in a learned potential, the crystal itself gains a little by distorting, which may have lowered this surface energy by up to 0.03 J/m².", "The surface stress isn't converged with thickness: a thinner slab gives 0.4 N/m.", "The values leave out spin–orbit coupling, which takes the crystal's gap from 5.93 to 4.80 eV, and can move both band edges.", "The remaining notes are on the crystal's structure and ground state.", "The crystal lies 11 meV per atom above another structure of this formula, in space group Pnma."]}, "run_times": {"this_property": ["The learned potential PET-OMat, first guess at the structure, which DFT may not use (24 atoms): 7 s on 4 vCPUs (Intel Xeon).", "The learned potential PET-OMat, screening and relaxations of candidate slabs, 3 runs (at most 128 atoms): from 71 s (1 face) to 8.8 min (12 faces) on 16 vCPUs, summing to 13 min.", "r²SCAN relaxation in a fixed cell, 6 runs (cell with vacuum): from 14 s (48 atoms, 9 k-points, 5 steps) to 2.0 min (120 atoms, 6 k-points, 11 steps) on 16 vCPUs (AMD EPYC), summing to 4.7 min.", "r²SCAN single point, 5 runs: from 11 s (24 atoms, 36 k-points) to 25 s (48 atoms, 4 k-points, cell with vacuum) on 4 vCPUs (AMD EPYC), summing to 88 s.", "r²SCAN single point, 6 runs (cell with vacuum): from 12 s (48 atoms, 9 k-points) to 53 s (120 atoms, 6 k-points) on 16 vCPUs (AMD EPYC), summing to 2.2 min.", "r²SCAN single point with band energies, 3 runs (cell with vacuum): from 25 s (72 atoms, 9 k-points, bands at 8 k-points) to 2.1 min (120 atoms, 6 k-points, bands at 17 k-points) on 16 vCPUs (AMD EPYC), summing to 3.1 min.", "r²SCAN single point with band energies, 2 runs (24 atoms, bands at 1 k-point): 8 s (18 k-points) and 8 s (3×3×3 k-mesh) on 4 vCPUs (AMD EPYC).", "HSE06 single point with band energies (24 atoms, 18 k-points, bands at 4 k-points): 28 s on 16 vCPUs (AMD EPYC).", "HSE06 single point, 2 runs (4 k-points, cell with vacuum): 47 s (48 atoms) and 95 s (72 atoms) on 16 vCPUs (AMD EPYC).", "Together these used 6.9 vCPU-hours.", "These runs were for 3 cuts of its faces together."]}}